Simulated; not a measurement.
{"material": "amorphous Be₀.₈Si₀.₂O₁.₂ on GaN", "family": "amorphous insulators on GaN and silicon carbide", "design": {"channel": "GaN", "host": "Be", "guest": "Si", "share": 0.2, "nitrogen": 0}, "what": "one periodic stack of amorphous Be₀.₈Si₀.₂O₁.₂ and GaN(0001), with two interfaces", "formula": "Be52Ga120H18N120O87Si13", "method": "Quenched from the melt with the learned potential PET-MAD, and partly relaxed in r²SCAN with the channel's inner planes held. The barriers use this stack's line-up, HSE06 edges for the channel, and dielectric-dependent PBE0 edges for the vibrating glass. The channel is two mirrored halves, whose backs are capped with hydrogen and face each other across a gap.", "check_against_measurements": {"summary": "Barriers for holes were compared with 18 photoemission values from three groups, mostly of simple oxides on GaN. A change of insulator within one group's values was 0.63 eV off, against 1.03 eV for predicting no change, but among the metal oxides alone it was hardly better than predicting no change. Barriers for electrons failed the same check (1.6 eV off, no better than no change), and oxynitrides, the interface's own dipole and the other properties are unchecked.", "properties": {"barrier for holes": {"bar": "missed, with an error in a change of 0.63 eV, where 0.5 was allowed and predicting no change gives 1.03", "least_change_taken_as_resolved": "0.65 eV"}}, "failed": {"barrier for electrons": "an error in a change of 1.63 eV, against a bar of 0.50 and 1.60 for predicting no change"}}, "known_limit": "Against 12 measured cases on GaN and SiC, ten of this method's conduction edges were within about 0.8 eV, as often high as low. MgO's was about 3 eV too low, and that of an oxide of Al and Ti 1.5 eV too high. So a change in the barrier for electrons between insulators was no better than predicting none.", "caveats": ["By our own rule, a cell is partly crystallised if its cations' strongest Bragg peak is over half a perfect crystal's. Glassy ones have 0.15 to 0.4 of it, and some lie between.", "The hybrid's gaps of these glasses can miss those of real films by about 2 eV either way. Silica's is 9.9 eV against a measured 8.9 (Afanas'ev and Stesmans, 2000), and MgO's barriers on GaN are 2.3 eV for holes and 0.1 for electrons, against a measured 1.2 and 2.8 (Supardan and colleagues, 2019)."], "quench_ps": 14.4, "partly_crystallised": false, "strongest_bragg_peak_of_the_cations": 0.213, "barriers_ev": {"electrons": 3.24, "holes": 1.961}, "r2scan_gap_at_one_k_point_ev": 2.24, "largest_force_left_ev_angstrom": 0.114, "structure_from_learned_potential": {"lattice_angstrom": [[9.567, 5.524, 0.0], [-9.567, 5.524, 0.0], [0.0, 0.0, 45.506]], "sites_fractional": [["Ga", 0.0062, 0.5039, 0.6141], ["Ga", 0.1644, 0.8314, 0.6149], ["Ga", 0.0057, 0.0023, 0.6154], ["Ga", 0.1671, 0.3366, 0.6168], ["Ga", 0.3331, 0.6672, 0.62], ["Ga", 0.3378, 0.1679, 0.6187], ["Ga", 0.4991, 0.513, 0.6173], ["Ga", 0.681, 0.8329, 0.6163], ["Ga", 0.5016, 0.9968, 0.6126], ["Ga", 0.6686, 0.3345, 0.615], ["Ga", 0.8284, 0.6558, 0.6165], ["Ga", 0.8391, 0.1757, 0.617], ["N", 0.171, 0.6701, 0.6013], ["N", 0.3327, 0.0007, 0.6025], ["N", 0.175, 0.1725, 0.6031], ["N", 0.3298, 0.5029, 0.6024], ["N", 0.5068, 0.8296, 0.604], ["N", 0.5007, 0.3402, 0.6047], ["N", 0.6697, 0.6646, 0.601], ["N", 0.8391, 0.0069, 0.6035], ["N", 0.6681, 0.1673, 0.6018], ["N", 0.8357, 0.496, 0.6016], ["N", 0.9939, 0.8277, 0.6022], ["N", 0.003, 0.3361, 0.6007], ["Ga", 0.168, 0.6669, 0.5591], ["Ga", 0.3324, 0.0005, 0.5593], ["Ga", 0.1686, 0.1685, 0.5599], ["Ga", 0.3324, 0.5006, 0.5599], ["Ga", 0.5002, 0.8307, 0.5601], ["Ga", 0.4994, 0.3347, 0.5604], ["Ga", 0.6668, 0.6659, 0.559], ["Ga", 0.834, 0.0012, 0.5599], ["Ga", 0.668, 0.1673, 0.559], ["Ga", 0.8339, 0.4999, 0.5589], ["Ga", 0.9985, 0.832, 0.5594], ["Ga", 0.0006, 0.3335, 0.5589], ["N", 0.0, 0.5, 0.5454], ["N", 0.1667, 0.8333, 0.5454], ["N", 0.0, 0.0, 0.5454], ["N", 0.1667, 0.3333, 0.5454], ["N", 0.3333, 0.6667, 0.5454], ["N", 0.3333, 0.1667, 0.5454], ["N", 0.5, 0.5, 0.5454], ["N", 0.6667, 0.8333, 0.5454], ["N", 0.5, 0.0, 0.5454], ["N", 0.6667, 0.3333, 0.5454], ["N", 0.8333, 0.6667, 0.5454], ["N", 0.8333, 0.1667, 0.5454], ["Ga", 0.0, 0.5, 0.5024], ["Ga", 0.1667, 0.8333, 0.5024], ["Ga", 0.0, 0.0, 0.5024], ["Ga", 0.1667, 0.3333, 0.5024], ["Ga", 0.3333, 0.6667, 0.5024], ["Ga", 0.3333, 0.1667, 0.5024], ["Ga", 0.5, 0.5, 0.5024], ["Ga", 0.6667, 0.8333, 0.5024], ["Ga", 0.5, 0.0, 0.5024], ["Ga", 0.6667, 0.3333, 0.5024], ["Ga", 0.8333, 0.6667, 0.5024], ["Ga", 0.8333, 0.1667, 0.5024], ["N", 0.1667, 0.6667, 0.4884], ["N", 0.3333, 1.0, 0.4884], ["N", 0.1667, 0.1667, 0.4884], ["N", 0.3333, 0.5, 0.4884], ["N", 0.5, 0.8333, 0.4884], ["N", 0.5, 0.3333, 0.4884], ["N", 0.6667, 0.6667, 0.4884], ["N", 0.8333, 1.0, 0.4884], ["N", 0.6667, 0.1667, 0.4884], ["N", 0.8333, 0.5, 0.4884], ["N", 0.0, 0.8333, 0.4884], ["N", 1.0, 0.3333, 0.4884], ["Ga", 0.1667, 0.6667, 0.4454], ["Ga", 0.3333, 1.0, 0.4454], ["Ga", 0.1667, 0.1667, 0.4454], ["Ga", 0.3333, 0.5, 0.4454], ["Ga", 0.5, 0.8333, 0.4454], ["Ga", 0.5, 0.3333, 0.4454], ["Ga", 0.6667, 0.6667, 0.4454], ["Ga", 0.8333, 1.0, 0.4454], ["Ga", 0.6667, 0.1667, 0.4454], ["Ga", 0.8333, 0.5, 0.4454], ["Ga", 0.0, 0.8333, 0.4454], ["Ga", 1.0, 0.3333, 0.4454], ["N", 0.0, 0.5, 0.4313], ["N", 0.1667, 0.8333, 0.4313], ["N", 0.0, 0.0, 0.4313], ["N", 0.1667, 0.3333, 0.4313], ["N", 0.3333, 0.6667, 0.4313], ["N", 0.3333, 0.1667, 0.4313], ["N", 0.5, 0.5, 0.4313], ["N", 0.6667, 0.8333, 0.4313], ["N", 0.5, 0.0, 0.4313], ["N", 0.6667, 0.3333, 0.4313], ["N", 0.8333, 0.6667, 0.4313], ["N", 0.8333, 0.1667, 0.4313], ["Ga", 0.0, 0.5, 0.3883], ["Ga", 0.1667, 0.8333, 0.3883], ["Ga", 0.0, 0.0, 0.3883], ["Ga", 0.1667, 0.3333, 0.3883], ["Ga", 0.3333, 0.6667, 0.3883], ["Ga", 0.3333, 0.1667, 0.3883], ["Ga", 0.5, 0.5, 0.3883], ["Ga", 0.6667, 0.8333, 0.3883], ["Ga", 0.5, 0.0, 0.3883], ["Ga", 0.6667, 0.3333, 0.3883], ["Ga", 0.8333, 0.6667, 0.3883], ["Ga", 0.8333, 0.1667, 0.3883], ["N", 0.1667, 0.6667, 0.3742], ["N", 0.3333, 1.0, 0.3742], ["N", 0.1667, 0.1667, 0.3742], ["N", 0.3333, 0.5, 0.3742], ["N", 0.5, 0.8333, 0.3742], ["N", 0.5, 0.3333, 0.3742], ["N", 0.6667, 0.6667, 0.3742], ["N", 0.8333, 1.0, 0.3742], ["N", 0.6667, 0.1667, 0.3742], ["N", 0.8333, 0.5, 0.3742], ["N", 0.0, 0.8333, 0.3742], ["N", 1.0, 0.3333, 0.3742], ["H", 0.3333, 1.0, 0.3518], ["H", 0.1667, 0.1667, 0.3518], ["H", 0.3333, 0.5, 0.3518], ["H", 0.5, 0.8333, 0.3518], ["H", 0.6667, 0.6667, 0.3518], ["H", 0.6667, 0.1667, 0.3518], ["H", 0.8333, 0.5, 0.3518], ["H", 0.0, 0.8333, 0.3518], ["H", 1.0, 0.3333, 0.3518], ["Ga", 0.0067, 0.5042, 0.0024], ["Ga", 0.1647, 0.8289, 0.9992], ["Ga", 0.9971, 0.996, 0.001], ["Ga", 0.1722, 0.3315, 0.9981], ["Ga", 0.3325, 0.6689, 0.9979], ["Ga", 0.3314, 0.161, 0.0004], ["Ga", 0.4986, 0.5007, 0.9993], ["Ga", 0.6673, 0.8347, 0.0032], ["Ga", 0.5009, 0.999, 0.0025], ["Ga", 0.6763, 0.3349, 0.9963], ["Ga", 0.8315, 0.6644, 0.9995], ["Ga", 0.8403, 0.1706, 0.0003], ["N", 0.1716, 0.6701, 0.0152], ["N", 0.3316, 0.9975, 0.0146], ["N", 0.1667, 0.1642, 0.014], ["N", 0.3338, 0.5018, 0.0127], ["N", 0.4976, 0.831, 0.0146], ["N", 0.5031, 0.3324, 0.0105], ["N", 0.6645, 0.6633, 0.0151], ["N", 0.8341, 0.0024, 0.015], ["N", 0.6692, 0.1675, 0.0136], ["N", 0.8342, 0.4999, 0.014], ["N", 0.9991, 0.8295, 0.0138], ["N", 0.0095, 0.336, 0.0146], ["Ga", 0.168, 0.6676, 0.0573], ["Ga", 0.3324, 0.9992, 0.0572], ["Ga", 0.1665, 0.1669, 0.0569], ["Ga", 0.333, 0.5005, 0.0562], ["Ga", 0.4987, 0.8322, 0.0573], ["Ga", 0.5014, 0.3336, 0.0558], ["Ga", 0.6665, 0.6656, 0.0574], ["Ga", 0.8337, 0.0009, 0.0575], ["Ga", 0.6676, 0.1677, 0.0567], ["Ga", 0.833, 0.4999, 0.0567], ["Ga", 0.9999, 0.8322, 0.0567], ["Ga", 0.002, 0.3337, 0.057], ["N", 0.0, 0.5, 0.0711], ["N", 0.1667, 0.8333, 0.0711], ["N", 0.0, 0.0, 0.0711], ["N", 0.1667, 0.3333, 0.0711], ["N", 0.3333, 0.6667, 0.0711], ["N", 0.3333, 0.1667, 0.0711], ["N", 0.5, 0.5, 0.0711], ["N", 0.6667, 0.8333, 0.0711], ["N", 0.5, 0.0, 0.0711], ["N", 0.6667, 0.3333, 0.0711], ["N", 0.8333, 0.6667, 0.0711], ["N", 0.8333, 0.1667, 0.0711], ["Ga", 0.0, 0.5, 0.1141], ["Ga", 0.1667, 0.8333, 0.1141], ["Ga", 0.0, 0.0, 0.1141], ["Ga", 0.1667, 0.3333, 0.1141], ["Ga", 0.3333, 0.6667, 0.1141], ["Ga", 0.3333, 0.1667, 0.1141], ["Ga", 0.5, 0.5, 0.1141], ["Ga", 0.6667, 0.8333, 0.1141], ["Ga", 0.5, 0.0, 0.1141], ["Ga", 0.6667, 0.3333, 0.1141], ["Ga", 0.8333, 0.6667, 0.1141], ["Ga", 0.8333, 0.1667, 0.1141], ["N", 0.1667, 0.6667, 0.1282], ["N", 0.3333, 1.0, 0.1282], ["N", 0.1667, 0.1667, 0.1282], ["N", 0.3333, 0.5, 0.1282], ["N", 0.5, 0.8333, 0.1282], ["N", 0.5, 0.3333, 0.1282], ["N", 0.6667, 0.6667, 0.1282], ["N", 0.8333, 1.0, 0.1282], ["N", 0.6667, 0.1667, 0.1282], ["N", 0.8333, 0.5, 0.1282], ["N", 0.0, 0.8333, 0.1282], ["N", 1.0, 0.3333, 0.1282], ["Ga", 0.1667, 0.6667, 0.1712], ["Ga", 0.3333, 1.0, 0.1712], ["Ga", 0.1667, 0.1667, 0.1712], ["Ga", 0.3333, 0.5, 0.1712], ["Ga", 0.5, 0.8333, 0.1712], ["Ga", 0.5, 0.3333, 0.1712], ["Ga", 0.6667, 0.6667, 0.1712], ["Ga", 0.8333, 1.0, 0.1712], ["Ga", 0.6667, 0.1667, 0.1712], ["Ga", 0.8333, 0.5, 0.1712], ["Ga", 0.0, 0.8333, 0.1712], ["Ga", 1.0, 0.3333, 0.1712], ["N", 0.0, 0.5, 0.1853], ["N", 0.1667, 0.8333, 0.1853], ["N", 0.0, 0.0, 0.1853], ["N", 0.1667, 0.3333, 0.1853], ["N", 0.3333, 0.6667, 0.1853], ["N", 0.3333, 0.1667, 0.1853], ["N", 0.5, 0.5, 0.1853], ["N", 0.6667, 0.8333, 0.1853], ["N", 0.5, 0.0, 0.1853], ["N", 0.6667, 0.3333, 0.1853], ["N", 0.8333, 0.6667, 0.1853], ["N", 0.8333, 0.1667, 0.1853], ["Ga", 0.0, 0.5, 0.2283], ["Ga", 0.1667, 0.8333, 0.2283], ["Ga", 0.0, 0.0, 0.2283], ["Ga", 0.1667, 0.3333, 0.2283], ["Ga", 0.3333, 0.6667, 0.2283], ["Ga", 0.3333, 0.1667, 0.2283], ["Ga", 0.5, 0.5, 0.2283], ["Ga", 0.6667, 0.8333, 0.2283], ["Ga", 0.5, 0.0, 0.2283], ["Ga", 0.6667, 0.3333, 0.2283], ["Ga", 0.8333, 0.6667, 0.2283], ["Ga", 0.8333, 0.1667, 0.2283], ["N", 0.1667, 0.6667, 0.2424], ["N", 0.3333, 1.0, 0.2424], ["N", 0.1667, 0.1667, 0.2424], ["N", 0.3333, 0.5, 0.2424], ["N", 0.5, 0.8333, 0.2424], ["N", 0.5, 0.3333, 0.2424], ["N", 0.6667, 0.6667, 0.2424], ["N", 0.8333, 1.0, 0.2424], ["N", 0.6667, 0.1667, 0.2424], ["N", 0.8333, 0.5, 0.2424], ["N", 0.0, 0.8333, 0.2424], ["N", 1.0, 0.3333, 0.2424], ["H", 0.3333, 1.0, 0.2648], ["H", 0.1667, 0.1667, 0.2648], ["H", 0.3333, 0.5, 0.2648], ["H", 0.5, 0.8333, 0.2648], ["H", 0.6667, 0.6667, 0.2648], ["H", 0.6667, 0.1667, 0.2648], ["H", 0.8333, 0.5, 0.2648], ["H", 0.0, 0.8333, 0.2648], ["H", 1.0, 0.3333, 0.2648], ["Si", 0.0192, 0.4546, 0.8951], ["O", 0.6659, 0.7076, 0.9146], ["O", 0.9241, 0.0878, 0.7428], ["Be", 0.4641, 0.2835, 0.8903], ["Be", 0.949, 0.4243, 0.7825], ["O", 0.0285, 0.5166, 0.6557], ["Be", 0.0843, 0.1747, 0.7469], ["Be", 0.19, 0.8851, 0.8426], ["O", 0.9778, 0.2906, 0.7797], ["Be", 0.8602, 0.1776, 0.7573], ["O", 0.1478, 0.3573, 0.6564], ["Be", 0.1484, 0.6556, 0.9479], ["O", 0.9467, 0.4708, 0.8664], ["O", 0.9426, 0.797, 0.69], ["Be", 0.2145, 0.6452, 0.8263], ["Be", 0.319, 0.1444, 0.6941], ["Si", 0.9912, 0.9305, 0.8174], ["O", 0.34, 0.2744, 0.8236], ["Be", 0.8949, 0.7852, 0.7638], ["O", 0.1328, 0.117, 0.9174], ["O", 0.0585, 0.0143, 0.6533], ["O", 0.9367, 0.8667, 0.9066], ["O", 0.1851, 0.7643, 0.7613], ["Be", 0.9016, 0.1373, 0.8338], ["O", 0.7577, 0.1167, 0.8272], ["Be", 0.1311, 0.8029, 0.7876], ["O", 0.9801, 0.982, 0.9618], ["O", 0.7199, 0.0282, 0.7721], ["Be", 0.9902, 0.7236, 0.7127], ["Be", 0.279, 0.5416, 0.8803], ["Be", 0.3892, 0.6873, 0.9299], ["O", 0.2393, 0.3247, 0.9593], ["O", 0.8062, 0.4672, 0.7068], ["O", 0.8692, 0.5817, 0.8264], ["Be", 0.8096, 0.7293, 0.9011], ["Be", 0.8343, 0.0221, 0.8848], ["O", 0.3057, 0.1176, 0.9588], ["Si", 0.5329, 0.1555, 0.6689], ["Be", 0.2797, 0.1457, 0.8441], ["O", 0.1959, 0.0014, 0.6993], ["O", 0.5331, 0.8148, 0.6867], ["Si", 0.4778, 0.4253, 0.8334], ["Be", 0.3563, 0.545, 0.7562], ["O", 0.7808, 0.2494, 0.7402], ["Be", 0.0668, 0.2776, 0.8612], ["Be", 0.8304, 0.1657, 0.9308], ["O", 0.3025, 0.6656, 0.9573], ["Si", 0.975, 0.9971, 0.9274], ["O", 0.343, 0.6914, 0.8065], ["O", 0.1211, 0.6142, 0.9102], ["O", 0.064, 0.5137, 0.8113], ["Be", 0.8897, 0.3952, 0.723], ["O", 0.397, 0.2583, 0.716], ["Si", 0.6524, 0.9969, 0.8057], ["Be", 0.3662, 0.8365, 0.8054], ["O", 0.6504, 0.845, 0.814], ["O", 0.4768, 0.5899, 0.6523], ["O", 0.4333, 0.5417, 0.8361], ["O", 0.6469, 0.5147, 0.747], ["Be", 0.146, 0.4114, 0.7221], ["Be", 0.036, 0.1871, 0.7965], ["O", 0.3032, 0.7281, 0.6568], ["Be", 0.2834, 0.3, 0.788], ["Be", 0.7289, 0.8441, 0.8423], ["Be", 0.3079, 0.9677, 0.9496], ["O", 0.7753, 0.8169, 0.7668], ["O", 0.3899, 0.1636, 0.6602], ["O", 0.2645, 0.4447, 0.7877], ["Be", 0.6743, 0.4582, 0.883], ["O", 0.7879, 0.6608, 0.96], ["Be", 0.1154, 0.4018, 0.8025], ["O", 0.9437, 0.1319, 0.8661], ["O", 0.5074, 0.0081, 0.6536], ["O", 0.8681, 0.2338, 0.6557], ["Si", 0.5164, 0.9849, 0.9287], ["Si", 0.5823, 0.712, 0.6747], ["Be", 0.3066, 0.999, 0.8879], ["Be", 0.8088, 0.9654, 0.759], ["O", 0.7311, 0.3446, 0.9575], ["O", 0.0734, 0.284, 0.8271], ["O", 0.6649, 0.1213, 0.9221], ["O", 0.5541, 0.206, 0.7559], ["O", 0.7831, 0.5891, 0.6555], ["O", 0.3717, 0.5683, 0.9091], ["Be", 0.1483, 0.6822, 0.6701], ["O", 0.7058, 0.885, 0.8733], ["Be", 0.3912, 0.5822, 0.8057], ["Be", 0.7006, 0.279, 0.7679], ["O", 0.1421, 0.9966, 0.835], ["Si", 0.6618, 0.6844, 0.9503], ["Be", 0.4561, 0.2582, 0.747], ["O", 0.6557, 0.8163, 0.9634], ["Be", 0.4409, 0.8514, 0.6695], ["O", 0.4218, 0.5151, 0.7275], ["O", 0.2076, 0.8558, 0.8741], ["O", 0.8803, 0.222, 0.9622], ["Be", 0.7852, 0.5488, 0.7335], ["Be", 0.8414, 0.6664, 0.8488], ["Be", 0.6843, 0.2819, 0.9261], ["O", 0.4654, 0.9827, 0.9624], ["O", 0.6201, 0.3296, 0.9028], ["O", 0.6611, 0.3093, 0.657], ["O", 0.7902, 0.3841, 0.7903], ["O", 0.1078, 0.6835, 0.7063], ["O", 0.9001, 0.3419, 0.9171], ["O", 0.5367, 0.405, 0.8643], ["O", 0.3496, 0.139, 0.873], ["O", 0.5076, 0.8393, 0.9168], ["O", 0.6028, 0.4694, 0.8079], ["Be", 0.6215, 0.1739, 0.7299], ["Be", 0.6188, 0.8077, 0.9004], ["O", 0.5094, 0.5401, 0.9569], ["O", 0.3845, 0.3255, 0.917], ["Be", 0.397, 0.4668, 0.9297], ["O", 0.8616, 0.0495, 0.9184], ["O", 0.4085, 0.339, 0.767], ["O", 0.0103, 0.3803, 0.7036], ["O", 0.2105, 0.8098, 0.8168], ["Si", 0.0125, 0.363, 0.668], ["Si", 0.1335, 0.6342, 0.7397], ["O", 0.3796, 0.9911, 0.9161], ["Be", 0.6412, 0.7542, 0.7859], ["O", 0.7878, 0.6138, 0.8795], ["Si", 0.2601, 0.2152, 0.9388], ["Si", 0.0862, 0.9156, 0.6743], ["O", 0.2485, 0.644, 0.8611], ["O", 0.9352, 0.0369, 0.8108], ["Be", 0.9553, 0.5095, 0.8349], ["O", 0.4978, 0.9732, 0.8052], ["O", 0.1816, 0.8201, 0.9585], ["O", 0.179, 0.2965, 0.7267], ["O", 0.7299, 0.8055, 0.6551], ["O", 0.1434, 0.172, 0.7778], ["O", 0.5472, 0.1256, 0.7018], ["O", 0.5082, 0.617, 0.7789], ["O", 0.2318, 0.5631, 0.7373], ["O", 0.859, 0.8116, 0.8376], ["Be", 0.339, 0.3521, 0.7286], ["Be", 0.8939, 0.3739, 0.9522], ["Be", 0.7931, 0.7137, 0.6754], ["Be", 0.1936, 0.7137, 0.8824], ["Be", 0.575, 0.5647, 0.7246], ["O", 0.9828, 0.5001, 0.7502], ["O", 0.0131, 0.849, 0.789], ["O", 0.6584, 0.6567, 0.6979], ["O", 0.0182, 0.5203, 0.9624], ["Be", 0.7473, 0.4737, 0.8078], ["O", 0.1294, 0.8121, 0.6554], ["Be", 0.7593, 0.4589, 0.6744], ["O", 0.1288, 0.3987, 0.8841], ["O", 0.9103, 0.694, 0.7412], ["Be", 0.5454, 0.4849, 0.7743]]}, "structure_after_r2scan": {"lattice_angstrom": [[9.567, 5.524, 0.0], [-9.567, 5.524, 0.0], [0.0, 0.0, 45.506]], "sites_fractional": [["Ga", 0.0056, 0.5038, 0.6145], ["Ga", 0.164, 0.8319, 0.6155], ["Ga", 0.0061, 0.0026, 0.616], ["Ga", 0.1666, 0.3365, 0.6173], ["Ga", 0.3324, 0.6676, 0.6204], ["Ga", 0.3375, 0.1681, 0.6191], ["Ga", 0.4985, 0.513, 0.6177], ["Ga", 0.6809, 0.8332, 0.6168], ["Ga", 0.5013, 0.9971, 0.6131], ["Ga", 0.6682, 0.3347, 0.6156], ["Ga", 0.8279, 0.6562, 0.617], ["Ga", 0.8387, 0.1759, 0.6174], ["N", 0.1701, 0.6705, 0.6017], ["N", 0.3325, 0.001, 0.6028], ["N", 0.1749, 0.1728, 0.6034], ["N", 0.3292, 0.503, 0.6027], ["N", 0.5067, 0.8301, 0.6042], ["N", 0.5006, 0.3402, 0.6049], ["N", 0.6693, 0.6648, 0.6013], ["N", 0.8396, 0.0073, 0.6038], ["N", 0.6678, 0.1677, 0.602], ["N", 0.8352, 0.4962, 0.6019], ["N", 0.9938, 0.828, 0.6025], ["N", 0.0028, 0.3364, 0.601], ["Ga", 0.1679, 0.667, 0.5594], ["Ga", 0.3323, 0.0005, 0.5595], ["Ga", 0.1687, 0.1687, 0.5602], ["Ga", 0.3322, 0.5006, 0.5602], ["Ga", 0.5002, 0.8307, 0.5603], ["Ga", 0.4993, 0.3347, 0.5606], ["Ga", 0.6669, 0.6659, 0.5592], ["Ga", 0.834, 0.0013, 0.5602], ["Ga", 0.668, 0.1674, 0.5593], ["Ga", 0.834, 0.5, 0.5592], ["Ga", 0.9984, 0.8319, 0.5597], ["Ga", 0.0007, 0.3337, 0.5591], ["N", 0.0, 0.5, 0.5454], ["N", 0.1667, 0.8333, 0.5454], ["N", 0.0, 0.0, 0.5454], ["N", 0.1667, 0.3333, 0.5454], ["N", 0.3333, 0.6667, 0.5454], ["N", 0.3333, 0.1667, 0.5454], ["N", 0.5, 0.5, 0.5454], ["N", 0.6667, 0.8333, 0.5454], ["N", 0.5, 0.0, 0.5454], ["N", 0.6667, 0.3333, 0.5454], ["N", 0.8333, 0.6667, 0.5454], ["N", 0.8333, 0.1667, 0.5454], ["Ga", 0.0, 0.5, 0.5024], ["Ga", 0.1667, 0.8333, 0.5024], ["Ga", 0.0, 0.0, 0.5024], ["Ga", 0.1667, 0.3333, 0.5024], ["Ga", 0.3333, 0.6667, 0.5024], ["Ga", 0.3333, 0.1667, 0.5024], ["Ga", 0.5, 0.5, 0.5024], ["Ga", 0.6667, 0.8333, 0.5024], ["Ga", 0.5, 0.0, 0.5024], ["Ga", 0.6667, 0.3333, 0.5024], ["Ga", 0.8333, 0.6667, 0.5024], ["Ga", 0.8333, 0.1667, 0.5024], ["N", 0.1667, 0.6667, 0.4884], ["N", 0.3333, 1.0, 0.4884], ["N", 0.1667, 0.1667, 0.4884], ["N", 0.3333, 0.5, 0.4884], ["N", 0.5, 0.8333, 0.4884], ["N", 0.5, 0.3333, 0.4884], ["N", 0.6667, 0.6667, 0.4884], ["N", 0.8333, 1.0, 0.4884], ["N", 0.6667, 0.1667, 0.4884], ["N", 0.8333, 0.5, 0.4884], ["N", 0.0, 0.8333, 0.4884], ["N", 1.0, 0.3333, 0.4884], ["Ga", 0.1667, 0.6667, 0.4454], ["Ga", 0.3333, 1.0, 0.4454], ["Ga", 0.1667, 0.1667, 0.4454], ["Ga", 0.3333, 0.5, 0.4454], ["Ga", 0.5, 0.8333, 0.4454], ["Ga", 0.5, 0.3333, 0.4454], ["Ga", 0.6667, 0.6667, 0.4454], ["Ga", 0.8333, 1.0, 0.4454], ["Ga", 0.6667, 0.1667, 0.4454], ["Ga", 0.8333, 0.5, 0.4454], ["Ga", 0.0, 0.8333, 0.4454], ["Ga", 1.0, 0.3333, 0.4454], ["N", 0.0, 0.5, 0.4313], ["N", 0.1667, 0.8333, 0.4313], ["N", 0.0, 0.0, 0.4313], ["N", 0.1667, 0.3333, 0.4313], ["N", 0.3333, 0.6667, 0.4313], ["N", 0.3333, 0.1667, 0.4313], ["N", 0.5, 0.5, 0.4313], ["N", 0.6667, 0.8333, 0.4313], ["N", 0.5, 0.0, 0.4313], ["N", 0.6667, 0.3333, 0.4313], ["N", 0.8333, 0.6667, 0.4313], ["N", 0.8333, 0.1667, 0.4313], ["Ga", 0.0, 0.5, 0.3883], ["Ga", 0.1667, 0.8333, 0.3883], ["Ga", 0.0, 0.0, 0.3883], ["Ga", 0.1667, 0.3333, 0.3883], ["Ga", 0.3333, 0.6667, 0.3883], ["Ga", 0.3333, 0.1667, 0.3883], ["Ga", 0.5, 0.5, 0.3883], ["Ga", 0.6667, 0.8333, 0.3883], ["Ga", 0.5, 0.0, 0.3883], ["Ga", 0.6667, 0.3333, 0.3883], ["Ga", 0.8333, 0.6667, 0.3883], ["Ga", 0.8333, 0.1667, 0.3883], ["N", 0.1667, 0.6667, 0.3742], ["N", 0.3333, 1.0, 0.3742], ["N", 0.1667, 0.1667, 0.3742], ["N", 0.3333, 0.5, 0.3742], ["N", 0.5, 0.8333, 0.3742], ["N", 0.5, 0.3333, 0.3742], ["N", 0.6667, 0.6667, 0.3742], ["N", 0.8333, 1.0, 0.3742], ["N", 0.6667, 0.1667, 0.3742], ["N", 0.8333, 0.5, 0.3742], ["N", 0.0, 0.8333, 0.3742], ["N", 1.0, 0.3333, 0.3742], ["H", 0.3333, 1.0, 0.3518], ["H", 0.1667, 0.1667, 0.3518], ["H", 0.3333, 0.5, 0.3518], ["H", 0.5, 0.8333, 0.3518], ["H", 0.6667, 0.6667, 0.3518], ["H", 0.6667, 0.1667, 0.3518], ["H", 0.8333, 0.5, 0.3518], ["H", 0.0, 0.8333, 0.3518], ["H", 1.0, 0.3333, 0.3518], ["Ga", 0.0042, 0.503, 0.0024], ["Ga", 0.1625, 0.8281, 0.9992], ["Ga", 0.9953, 0.9952, 0.001], ["Ga", 0.1701, 0.33, 0.9982], ["Ga", 0.3298, 0.6675, 0.9979], ["Ga", 0.3295, 0.1601, 0.0003], ["Ga", 0.4961, 0.4998, 0.9993], ["Ga", 0.665, 0.8336, 0.0032], ["Ga", 0.499, 0.9981, 0.0023], ["Ga", 0.6741, 0.3338, 0.9964], ["Ga", 0.8288, 0.6633, 0.9995], ["Ga", 0.8385, 0.1696, 0.0004], ["N", 0.1694, 0.6691, 0.0152], ["N", 0.33, 0.9968, 0.0145], ["N", 0.1651, 0.163, 0.014], ["N", 0.3315, 0.5007, 0.0128], ["N", 0.4954, 0.83, 0.0145], ["N", 0.5009, 0.3317, 0.0105], ["N", 0.6622, 0.6624, 0.0152], ["N", 0.8323, 0.0011, 0.0149], ["N", 0.6673, 0.1664, 0.0136], ["N", 0.8322, 0.4993, 0.014], ["N", 0.9968, 0.8285, 0.0137], ["N", 0.0078, 0.3354, 0.0145], ["Ga", 0.1679, 0.6676, 0.0572], ["Ga", 0.3322, 0.9991, 0.0571], ["Ga", 0.1664, 0.1668, 0.0568], ["Ga", 0.3328, 0.5005, 0.0562], ["Ga", 0.4985, 0.8321, 0.0572], ["Ga", 0.5013, 0.3336, 0.0557], ["Ga", 0.6664, 0.6656, 0.0574], ["Ga", 0.8336, 0.0009, 0.0574], ["Ga", 0.6674, 0.1675, 0.0566], ["Ga", 0.8328, 0.5, 0.0566], ["Ga", 0.9997, 0.8321, 0.0566], ["Ga", 0.002, 0.3337, 0.057], ["N", 0.0, 0.5, 0.0711], ["N", 0.1667, 0.8333, 0.0711], ["N", 0.0, 0.0, 0.0711], ["N", 0.1667, 0.3333, 0.0711], ["N", 0.3333, 0.6667, 0.0711], ["N", 0.3333, 0.1667, 0.0711], ["N", 0.5, 0.5, 0.0711], ["N", 0.6667, 0.8333, 0.0711], ["N", 0.5, 0.0, 0.0711], ["N", 0.6667, 0.3333, 0.0711], ["N", 0.8333, 0.6667, 0.0711], ["N", 0.8333, 0.1667, 0.0711], ["Ga", 0.0, 0.5, 0.1141], ["Ga", 0.1667, 0.8333, 0.1141], ["Ga", 0.0, 0.0, 0.1141], ["Ga", 0.1667, 0.3333, 0.1141], ["Ga", 0.3333, 0.6667, 0.1141], ["Ga", 0.3333, 0.1667, 0.1141], ["Ga", 0.5, 0.5, 0.1141], ["Ga", 0.6667, 0.8333, 0.1141], ["Ga", 0.5, 0.0, 0.1141], ["Ga", 0.6667, 0.3333, 0.1141], ["Ga", 0.8333, 0.6667, 0.1141], ["Ga", 0.8333, 0.1667, 0.1141], ["N", 0.1667, 0.6667, 0.1282], ["N", 0.3333, 1.0, 0.1282], ["N", 0.1667, 0.1667, 0.1282], ["N", 0.3333, 0.5, 0.1282], ["N", 0.5, 0.8333, 0.1282], ["N", 0.5, 0.3333, 0.1282], ["N", 0.6667, 0.6667, 0.1282], ["N", 0.8333, 1.0, 0.1282], ["N", 0.6667, 0.1667, 0.1282], ["N", 0.8333, 0.5, 0.1282], ["N", 0.0, 0.8333, 0.1282], ["N", 1.0, 0.3333, 0.1282], ["Ga", 0.1667, 0.6667, 0.1712], ["Ga", 0.3333, 1.0, 0.1712], ["Ga", 0.1667, 0.1667, 0.1712], ["Ga", 0.3333, 0.5, 0.1712], ["Ga", 0.5, 0.8333, 0.1712], ["Ga", 0.5, 0.3333, 0.1712], ["Ga", 0.6667, 0.6667, 0.1712], ["Ga", 0.8333, 1.0, 0.1712], ["Ga", 0.6667, 0.1667, 0.1712], ["Ga", 0.8333, 0.5, 0.1712], ["Ga", 0.0, 0.8333, 0.1712], ["Ga", 1.0, 0.3333, 0.1712], ["N", 0.0, 0.5, 0.1853], ["N", 0.1667, 0.8333, 0.1853], ["N", 0.0, 0.0, 0.1853], ["N", 0.1667, 0.3333, 0.1853], ["N", 0.3333, 0.6667, 0.1853], ["N", 0.3333, 0.1667, 0.1853], ["N", 0.5, 0.5, 0.1853], ["N", 0.6667, 0.8333, 0.1853], ["N", 0.5, 0.0, 0.1853], ["N", 0.6667, 0.3333, 0.1853], ["N", 0.8333, 0.6667, 0.1853], ["N", 0.8333, 0.1667, 0.1853], ["Ga", 0.0, 0.5, 0.2283], ["Ga", 0.1667, 0.8333, 0.2283], ["Ga", 0.0, 0.0, 0.2283], ["Ga", 0.1667, 0.3333, 0.2283], ["Ga", 0.3333, 0.6667, 0.2283], ["Ga", 0.3333, 0.1667, 0.2283], ["Ga", 0.5, 0.5, 0.2283], ["Ga", 0.6667, 0.8333, 0.2283], ["Ga", 0.5, 0.0, 0.2283], ["Ga", 0.6667, 0.3333, 0.2283], ["Ga", 0.8333, 0.6667, 0.2283], ["Ga", 0.8333, 0.1667, 0.2283], ["N", 0.1667, 0.6667, 0.2424], ["N", 0.3333, 1.0, 0.2424], ["N", 0.1667, 0.1667, 0.2424], ["N", 0.3333, 0.5, 0.2424], ["N", 0.5, 0.8333, 0.2424], ["N", 0.5, 0.3333, 0.2424], ["N", 0.6667, 0.6667, 0.2424], ["N", 0.8333, 1.0, 0.2424], ["N", 0.6667, 0.1667, 0.2424], ["N", 0.8333, 0.5, 0.2424], ["N", 0.0, 0.8333, 0.2424], ["N", 1.0, 0.3333, 0.2424], ["H", 0.3333, 1.0, 0.2648], ["H", 0.1667, 0.1667, 0.2648], ["H", 0.3333, 0.5, 0.2648], ["H", 0.5, 0.8333, 0.2648], ["H", 0.6667, 0.6667, 0.2648], ["H", 0.6667, 0.1667, 0.2648], ["H", 0.8333, 0.5, 0.2648], ["H", 0.0, 0.8333, 0.2648], ["H", 1.0, 0.3333, 0.2648], ["Si", 0.0145, 0.4527, 0.8952], ["O", 0.6611, 0.7055, 0.9146], ["O", 0.9217, 0.0891, 0.743], ["Be", 0.4602, 0.2826, 0.8902], ["Be", 0.9456, 0.4255, 0.7825], ["O", 0.0282, 0.5169, 0.6561], ["Be", 0.0816, 0.1752, 0.7473], ["Be", 0.1848, 0.8854, 0.843], ["O", 0.974, 0.2914, 0.7798], ["Be", 0.8574, 0.1785, 0.7574], ["O", 0.1464, 0.3571, 0.6569], ["Be", 0.143, 0.6537, 0.9479], ["O", 0.9413, 0.468, 0.8666], ["O", 0.9424, 0.7993, 0.6907], ["Be", 0.2107, 0.6456, 0.8266], ["Be", 0.3193, 0.145, 0.6947], ["Si", 0.9861, 0.9305, 0.8178], ["O", 0.3348, 0.2756, 0.8242], ["Be", 0.8912, 0.7863, 0.7642], ["O", 0.1279, 0.1155, 0.9174], ["O", 0.0596, 0.016, 0.6539], ["O", 0.9322, 0.8646, 0.9068], ["O", 0.1832, 0.7663, 0.7619], ["Be", 0.8963, 0.1371, 0.8342], ["O", 0.7523, 0.1161, 0.8277], ["Be", 0.1275, 0.8044, 0.7881], ["O", 0.9769, 0.9806, 0.9619], ["O", 0.7162, 0.03, 0.7723], ["Be", 0.9892, 0.7254, 0.7133], ["Be", 0.2737, 0.5407, 0.8804], ["Be", 0.383, 0.6852, 0.93], ["O", 0.2353, 0.3222, 0.9594], ["O", 0.8038, 0.4682, 0.7073], ["O", 0.8643, 0.5808, 0.8268], ["Be", 0.8048, 0.7274, 0.9013], ["Be", 0.8287, 0.0194, 0.885], ["O", 0.3016, 0.1158, 0.9587], ["Si", 0.533, 0.1557, 0.6694], ["Be", 0.2736, 0.1466, 0.8447], ["O", 0.1962, 0.0022, 0.7], ["O", 0.531, 0.8138, 0.6872], ["Si", 0.4736, 0.426, 0.8338], ["Be", 0.3535, 0.5448, 0.7565], ["O", 0.7787, 0.2513, 0.7405], ["Be", 0.0612, 0.2761, 0.8615], ["Be", 0.826, 0.1633, 0.9309], ["O", 0.297, 0.6639, 0.9575], ["Si", 0.9707, 0.9952, 0.9275], ["O", 0.3391, 0.6919, 0.8068], ["O", 0.1158, 0.6124, 0.9103], ["O", 0.0597, 0.5142, 0.8116], ["Be", 0.8887, 0.3972, 0.7234], ["O", 0.3959, 0.2596, 0.7166], ["Si", 0.6479, 0.9976, 0.8059], ["Be", 0.3615, 0.8366, 0.8058], ["O", 0.6459, 0.8457, 0.814], ["O", 0.477, 0.5901, 0.6527], ["O", 0.4293, 0.5426, 0.8366], ["O", 0.6447, 0.5159, 0.7476], ["Be", 0.145, 0.4135, 0.7224], ["Be", 0.0316, 0.1875, 0.7968], ["O", 0.3025, 0.7284, 0.6572], ["Be", 0.2797, 0.301, 0.7885], ["Be", 0.7229, 0.8425, 0.8424], ["Be", 0.3038, 0.9658, 0.9495], ["O", 0.7719, 0.8185, 0.7669], ["O", 0.3898, 0.1636, 0.6607], ["O", 0.2608, 0.4453, 0.7881], ["Be", 0.67, 0.4571, 0.8832], ["O", 0.7835, 0.6587, 0.9601], ["Be", 0.1116, 0.4026, 0.8028], ["O", 0.9379, 0.1303, 0.8665], ["O", 0.5076, 0.0083, 0.6541], ["O", 0.8671, 0.234, 0.656], ["Si", 0.5119, 0.9832, 0.9285], ["Si", 0.5818, 0.7125, 0.6751], ["Be", 0.3028, 0.9982, 0.8879], ["Be", 0.8045, 0.9668, 0.7589], ["O", 0.7272, 0.3422, 0.9576], ["O", 0.068, 0.284, 0.8274], ["O", 0.6607, 0.1193, 0.9221], ["O", 0.551, 0.2053, 0.7566], ["O", 0.7836, 0.5911, 0.6561], ["O", 0.3659, 0.5663, 0.9093], ["Be", 0.1478, 0.6829, 0.6706], ["O", 0.6997, 0.8826, 0.8734], ["Be", 0.3876, 0.583, 0.8061], ["Be", 0.6975, 0.2789, 0.7683], ["O", 0.1366, 0.9968, 0.8356], ["Si", 0.6578, 0.6827, 0.9503], ["Be", 0.4531, 0.258, 0.7477], ["O", 0.6522, 0.8146, 0.9634], ["Be", 0.4399, 0.8514, 0.67], ["O", 0.4205, 0.5164, 0.7279], ["O", 0.2011, 0.8548, 0.8745], ["O", 0.8773, 0.2201, 0.9622], ["Be", 0.7829, 0.5497, 0.7341], ["Be", 0.8365, 0.666, 0.8491], ["Be", 0.6795, 0.2796, 0.9261], ["O", 0.4618, 0.9815, 0.9623], ["O", 0.6159, 0.3289, 0.9031], ["O", 0.6609, 0.31, 0.6576], ["O", 0.7869, 0.3855, 0.7904], ["O", 0.1071, 0.6859, 0.7068], ["O", 0.896, 0.3397, 0.9172], ["O", 0.5325, 0.4055, 0.8646], ["O", 0.345, 0.1384, 0.8732], ["O", 0.5024, 0.8368, 0.9169], ["O", 0.5982, 0.4696, 0.8083], ["Be", 0.6186, 0.1734, 0.7305], ["Be", 0.6121, 0.8039, 0.9003], ["O", 0.5051, 0.5392, 0.9571], ["O", 0.3804, 0.3241, 0.917], ["Be", 0.3937, 0.4658, 0.9296], ["O", 0.8563, 0.0463, 0.9187], ["O", 0.4052, 0.3393, 0.7675], ["O", 0.0089, 0.3811, 0.704], ["O", 0.2057, 0.8099, 0.8174], ["Si", 0.0113, 0.3632, 0.6684], ["Si", 0.1328, 0.6369, 0.7402], ["O", 0.3754, 0.9899, 0.9161], ["Be", 0.6375, 0.756, 0.7859], ["O", 0.7843, 0.6124, 0.8798], ["Si", 0.2558, 0.2133, 0.9387], ["Si", 0.0864, 0.9171, 0.6749], ["O", 0.2442, 0.6441, 0.8613], ["O", 0.9305, 0.0373, 0.8112], ["Be", 0.9502, 0.5082, 0.8351], ["O", 0.4931, 0.9735, 0.8054], ["O", 0.1774, 0.8185, 0.9586], ["O", 0.1773, 0.2982, 0.7274], ["O", 0.7294, 0.8068, 0.6556], ["O", 0.1397, 0.1726, 0.7783], ["O", 0.5458, 0.1253, 0.7023], ["O", 0.5049, 0.6182, 0.7793], ["O", 0.2303, 0.565, 0.7378], ["O", 0.8537, 0.8112, 0.838], ["Be", 0.3374, 0.3533, 0.729], ["Be", 0.8897, 0.3716, 0.9522], ["Be", 0.7931, 0.7155, 0.676], ["Be", 0.1885, 0.7131, 0.8825], ["Be", 0.5739, 0.5666, 0.7252], ["O", 0.9815, 0.5027, 0.7504], ["O", 0.0085, 0.849, 0.7895], ["O", 0.658, 0.658, 0.6985], ["O", 0.0136, 0.518, 0.9624], ["Be", 0.743, 0.475, 0.8078], ["O", 0.1288, 0.813, 0.656], ["Be", 0.759, 0.4602, 0.6748], ["O", 0.1242, 0.3969, 0.8844], ["O", 0.9079, 0.6954, 0.7417], ["Be", 0.5417, 0.4858, 0.7747]]}, "definitions": "The barrier for holes is the channel's valence edge less the insulator's, and that for electrons is the insulator's conduction edge less the channel's. By our own rule, the glass's valence edge passes over one filled level for every 20 anions, which in oxides usually puts it 0.2 to 0.7 eV under the highest, and with nitrogen can put it further. Its conduction edge passes over up to as many empty levels that are spread over fewer than ten atoms.", "run_times": ["r²SCAN and HSE06 on the channel's crystal (4 atoms): 11 s on 16 vCPUs (Intel Xeon).", "melt, quench and vibrations of the glass with PET-MAD, 6 runs (143 atoms): 2,353 to 3,556 s each on 4 vCPUs (AMD EPYC).", "r²SCAN relaxation of the glass in the DFT code, 6 runs (143 atoms): 131 to 321 s each on 16 vCPUs (AMD EPYC, Intel Xeon).", "levels of the glass in the DFT code, once with HSE06 and twice with dielectric-dependent PBE0, 6 runs (143 atoms): 154 to 404 s each on 16 vCPUs (AMD EPYC, Intel Xeon).", "melt and quench of the insulator on the channel with PET-MAD, 10 runs (320 atoms): 1,354 to 3,474 s each on 16 vCPUs (AMD EPYC).", "r²SCAN relaxation of the stack in the DFT code, 10 runs (410 atoms): 277 to 821 s each on 16 vCPUs (AMD EPYC, Intel Xeon)."]}